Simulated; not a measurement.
{"formula": "Ba5P4", "space_group": "Pnma", "property": "spin–orbit splittings at the band edges", "method": {"name": "r²SCAN with spin–orbit coupling", "program": "dft", "known_error": "In our tests on 11 semiconductors with no atom heavier than tellurium, r²SCAN's split-off energies were typically 5% under the measured ones (in Carrier and Wei, arXiv:cond-mat/0403409), while its gaps are usually too narrow, and its spin splittings have had only one test against measurement (Sakano et al., arXiv:1205.3005)."}, "notes": ["The bands, and so the gap, were made self-consistent with spin–orbit coupling, with no atom moved.", "The crystal has an inversion, which with time reversal keeps every level twofold, so no band's spins are split.", "Coordinates of k are in the reciprocal axes of the conventional cell.", "The remaining notes are on the crystal's structure and ground state.", "The gap in r²SCAN+rVV10 is typically 20 to 30% too narrow, by our tests."], "values": {"r²SCAN_gap_without_the_coupling_eV": 1.19, "r²SCAN_gap_with_the_coupling_eV": 1.19, "valence_top_at": "Γ", "conduction_bottom_at": "near k = (0.46, 0, 0.08)", "valence_spin_splitting_meV": 0, "valence_spin_splitting_coefficient_α_eV_Å": 0, "conduction_spin_splitting_meV": 0, "conduction_spin_splitting_coefficient_α_eV_Å": 0}, "structure": {"cell": {"a": 8.346, "b": 16.501, "c": 8.432}, "sites": [["Ba", "4c", 0.2398, 0.25, 0.0075], ["Ba", "8d", 0.0618, 0.1012, 0.6721], ["Ba", "8d", 0.0991, 0.6041, 0.844], ["P", "4c", 0.1366, 0.25, 0.4154], ["P", "4c", 0.332, 0.25, 0.6071], ["P", "8d", 0.2416, 0.0521, 0.0139]], "relaxed_in": "r²SCAN+rVV10", "starting_structure": "a measured one from the Crystallography Open Database"}, "ground_state": {"method": "r²SCAN+rVV10", "program": "dft", "energy_above_hull_meV_per_atom": 0, "magnetic_order": "none"}, "notes_on_the_results": {"notes": ["Without the coupling, neither edge is a threefold level that lies clear of the other bands, so no split-off energy is given."]}, "run_times": {"this_property": ["r²SCAN single point (36 atoms, 8 k-points): 40 s on 4 vCPUs (AMD EPYC).", "r²SCAN single point (36 atoms, 48 k-points): 26 s on 16 vCPUs (AMD EPYC).", "r²SCAN single point with band energies, 6 runs (36 atoms, 8 k-points): from 12 s (bands at 5 k-points) to 36 s (bands at 28 k-points) on 16 vCPUs (AMD EPYC), summing to 1.9 min.", "r²SCAN+SOC single point with band energies (36 atoms, 8 k-points, with a search for the band edges over many further k-points): 94 s on 16 vCPUs (AMD EPYC).", "Together these used 65 vCPU-minutes."]}}